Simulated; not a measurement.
{"formula": "LaHfZrIr2", "space_group": "I-4m2", "property": "electric field gradients and quadrupole couplings", "method": {"name": "r²SCAN", "program": "dft", "known_error": "These runs use's own PAW data, which differ from the ground state's."}, "notes": ["The gradients are for atoms at rest. Vzz is the tensor's principal value of largest size. A coupling is the size of eQVzz/h, for the isotope's tabulated quadrupole moment Q (Stone, IAEA, INDC(NDS)-0833, 2021).", "Spin–orbit coupling is left out, which can move the gradients at and beside Hf and Ir. In our tests it moved some heavy elements' by next to nothing, and Bi's in Bi₂Se₃ by over half."], "caution": "Some of these results are doubtful; see the notes after them.", "values": {"sites": {"La": {"Vzz_1e21_V_per_m2": 7.98, "asymmetry": 0.0, "isotope": "139La", "quadrupole_coupling_size_MHz": 39.7, "highest_NQR_line_MHz": 8.51}, "Hf": {"Vzz_1e21_V_per_m2": 21.3, "asymmetry": 0.0, "isotope": "177Hf", "quadrupole_coupling_size_MHz": 1733, "highest_NQR_line_MHz": 371}, "Zr": {"Vzz_1e21_V_per_m2": 9.37, "asymmetry": 0.0, "isotope": "91Zr", "quadrupole_coupling_size_MHz": 39.9, "highest_NQR_line_MHz": 12.0}, "Ir": {"Vzz_1e21_V_per_m2": -20.3, "asymmetry": 0.12, "Vzz_axis": "along c (towards a neighbouring Ir)", "isotope": "191Ir", "quadrupole_coupling_size_MHz": 400, "highest_NQR_line_MHz": 201}}}, "structure": {"cell": {"a": 4.536, "c": 10.994}, "sites": [["La", "2a", 0, 0, 0], ["Hf", "2c", 0, 0.5, 0.25], ["Zr", "2d", 0, 0.5, 0.75], ["Ir", "4e", 0, 0, 0.3805]], "relaxed_in": "r²SCAN", "starting_structure": "a calculated one from the Alexandria database"}, "ground_state": {"method": "r²SCAN", "program": "dft", "energy_above_hull_meV_per_atom": 1, "magnetic_order": "none"}, "notes_on_the_results": {"notes": ["By Löwdin's projections in the DFT code, Ir's d orbitals hold 8.00 electrons, and dxy + dx²−y² − (dxz + dyz)/2 − dz² is +0.02, with z along the axis of Vzz. These counts move charge from anions to cations, so they compare only between sites with like neighbours, and to about 0.03 electron. A positive imbalance makes Vzz more positive, but uneven p orbitals, which aren't counted, often outweigh it.", "The gradient at Ir is less sure than the known error says.", "At La, Hf and Zr, a coarser mesh of k-points may change the gradient by up to a quarter, or by 0.04 × 10²¹ V/m² where it is small."]}, "run_times": {"this_property": ["r²SCAN single point with electric field gradients (5 atoms, 3,888 k-points): 1.8 min on 4 vCPUs (Intel Xeon).", "r²SCAN single point with electric field gradients on a coarser k-mesh as a check (5 atoms, 1,600 k-points): 32 s on 4 vCPUs (Intel Xeon).", "r²SCAN single point (5 atoms, 864 k-points): 31 s on 4 vCPUs (AMD EPYC).", "Together these used 11 vCPU-minutes."]}}